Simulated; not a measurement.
{"formula": "Ce8Sb2S15", "space_group": "I4_1cd", "property": "a calculation that gave no result", "of": "relaxed structure and ground state", "method": {"name": "rev-vdW-DF2", "program": "VASP 6.6.1", "in_general": "The crystal is relaxed with density functional theory in VASP, a plane-wave PAW code, using rev-vdW-DF2, a nonlocal van der Waals functional, with spin. DFT starts from a learned potential's guess (PET-MAD or PET-OMat) where that lies near the starting structure, and from the starting structure too where the guess goes far. A few collinear magnetic orders are tried wherever a moment survives, and the relaxation keeps the starting symmetry unless such an order lowers it. All this is at 0 K, for perfectly ordered crystals, without zero-point energy, spin–orbit coupling or a Hubbard U. VASP gives the energies, forces and stresses, and our own optimiser moves the atoms and the cell, with the stress corrected for the finite cutoff."}, "notes": ["Its times may leave out other runs that it had begun."], "structure": {"relaxed_in": null, "starting_structure": "a measured one from the Crystallography Open Database", "before_relaxation": {"space_group": "I4_1cd", "cell": {"a": 15.787, "c": 19.799}, "sites": [["Ce", "16b", 0.0189, 0.1498, 0], ["Ce", "16b", 0.0196, 0.3455, 0.8804], ["Ce", "16b", 0.1383, 0.2067, 0.248], ["Ce", "16b", 0.1424, 0.3506, 0.0671], ["Sb", "16b", 0.1028, 0.2844, 0.6651], ["S", "8a", 0, 0, 0.0689], ["S", "16b", 0.0235, 0.1714, 0.3612], ["S", "16b", 0.0267, 0.3267, 0.5164], ["S", "16b", 0.0367, 0.3487, 0.1914], ["S", "16b", 0.038, 0.1475, 0.6945], ["S", "16b", 0.1569, 0.1666, 0.1011], ["S", "16b", 0.1589, 0.2464, 0.9411], ["S", "16b", 0.1606, 0.3267, 0.7778]]}}, "notes_on_the_results": {"notes": ["It was stopped before it finished."]}, "run_times": {"this_calculation": ["The learned potential PET-MAD, first guess at the structure, which DFT may not use (100 atoms): 19 s on 4 vCPUs (AMD EPYC).", "VASP, rev-vdW-DF2 single point, unfinished (100 atoms, 4 k-points, spin-polarised, light settings): 10 h on 32 vCPUs (AMD EPYC).", "Together these used 320 vCPU-hours."]}}